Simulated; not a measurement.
{"material": "amorphous Si₈₈Mg₁₂ oxynitride with 77% N", "family": "silicate glasses and oxynitrides", "design": {"base": "Si", "second": "Mg", "second_percent": 12, "third": null, "third_percent": 0, "fourth": null, "fourth_percent": 0, "nitrogen": 77}, "nominal_atomic_percent": {"Mg": 5.09, "N": 44.34, "O": 13.24, "Si": 37.33}, "method": "One cell of this glass, which learned potentials quenched from the melt and DFT then relaxed. One cell's values scatter about the glass's. Springs kept the hot anions from pairing. So fast a quench leaves more disorder than a real glass has, and the composition may really crystallise or unmix. VASP then calculated the cells in r²SCAN+rVV10 at one k-point, without spin. A cell counts as relaxed if no force is over 0.15 eV/Å. A learned potential proposes how the ions follow a strain or a field, and directions in which it slides are pinned. That can leave one cell's modulus a fifth too high. The moduli are Voigt's averages, an upper bound. Neighbours are counted within 1.32 times the cation's usual distance to its three nearest anions, and their means are over the cations. The mean bond length averages each kind of bond's median. The formation energy is from the elements' crystals and molecules, whose runs had their own cutoff and k-meshes, with no correction. The electrons' responses are plain r²SCAN's. The spectrum is of independent electrons on a finer mesh, with the empty bands raised by HSE06's shift. Tauc's line is fitted where α is 30,000 to 200,000 per cm, and no gap is given where it ends well below the cells' lowest transitions. The index is at 633 nm, from ε∞ in a finite field, with that spectrum's dispersion.", "check_against_measurements": {"summary": "Against measurements on dense films and bulk glasses of oxides and oxynitrides, this method's mean error, and its root-mean-square error in a change, were: density 1% low and 5% (45 cases); Young's modulus 18% low and 21% (29 cases); index 1% high and 3% (34 cases); dielectric constant κ 3% low and 37% (76 cases); Tauc gap 13% low and 23% (31 cases, and 1 with no value). Over amorphous materials of all sorts, they were 1% high and 2% for 50 bond lengths, and 1% high and 13% for 53 coordination numbers. No formation energy or thermal conductivity was compared.", "properties": {"density": {"bar": "met", "least_change_taken_as_resolved": "12%"}, "Young's modulus": {"bar": "missed, with an error in a change of 21% (23% among films), against a bar of 11% and 64% for predicting no change", "least_change_taken_as_resolved": "26%"}, "refractive index": {"bar": "missed, with an error in a change of 4.1% among films, against a bar of 3.5% and 19% for predicting no change", "least_change_taken_as_resolved": "7%"}, "dielectric constant κ": {"bar": "missed, with an error in a change of 37% (45% among films), against a bar of 15% and 90% for predicting no change", "least_change_taken_as_resolved": "45%"}, "Tauc gap": {"bar": "missed, with an error in a change of 23%, against a bar of 9% and 39% for predicting no change", "least_change_taken_as_resolved": "26%"}, "mean bond length": {"bar": "missed, with an error in a change of 2.7% among films, against a bar of 2% and 22% for predicting no change", "least_change_taken_as_resolved": "4%"}, "mean coordination number": {"bar": "missed, with an error in a change of 13% (15% among films), against a bar of 10% and 69% for predicting no change", "least_change_taken_as_resolved": "17%"}}}, "atoms_in_the_cell": {"Mg": 5, "N": 44, "O": 13, "Si": 37}, "density_g_per_cm3": 2.905, "youngs_modulus_gpa": 196.85, "mean_coordination": 4.071, "mean_bond_length_angstrom": 1.775, "formation_energy_ev_per_atom": -1.472, "static_dielectric_constant": 8.843, "refractive_index": 1.914, "tauc_gap_ev": 4.729, "bulk_modulus_gpa": 136.981, "shear_modulus_gpa": 78.085, "electronic_dielectric_constant": 3.571, "hse06_gap_between_levels_at_gamma_ev": 4.532, "failures": [], "structure_from_the_learned_potential": {"cubic_cell_side_angstrom": 10.48, "positions_angstrom": {"Mg": [[2.5, 6.069, 5.785], [0.19, 5.861, 7.544], [10.188, 4.236, 1.097], [4.045, 6.173, 1.761], [0.983, 4.656, 3.45]], "N": [[9.424, 9.944, 2.258], [7.767, 8.759, 7.577], [3.012, 2.254, 1.899], [2.218, 7.554, 1.491], [1.446, 9.083, 3.315], [6.963, 5.039, 10.007], [4.53, 5.093, 8.36], [1.872, 4.61, 7.212], [4.524, 8.718, 4.795], [3.693, 0.914, 9.822], [10.335, 0.873, 9.183], [10.207, 2.131, 1.137], [8.926, 6.335, 8.679], [5.477, 2.762, 9.181], [2.916, 6.62, 3.894], [1.926, 4.834, 1.484], [3.483, 2.272, 7.151], [8.98, 2.733, 5.199], [9.021, 6.339, 6.03], [9.565, 8.875, 10.252], [6.777, 6.2, 6.952], [5.083, 6.996, 0.014], [0.919, 7.394, 6.41], [3.879, 1.059, 4.634], [0.561, 2.004, 6.696], [7.951, 7.412, 0.811], [2.694, 3.439, 9.621], [7.989, 3.954, 7.324], [5.005, 10.341, 7.124], [0.292, 6.507, 3.759], [2.507, 6.35, 9.49], [7.947, 1.895, 2.783], [10.441, 6.133, 0.35], [0.034, 0.957, 3.842], [6.295, 0.08, 9.239], [4.673, 5.761, 5.489], [4.501, 3.621, 3.752], [4.292, 7.526, 7.478], [8.29, 1.02, 7.307], [7.147, 4.429, 4.545], [3.73, 10.073, 2.124], [5.541, 6.308, 3.115], [1.743, 3.073, 4.713], [5.626, 1.492, 1.167]], "O": [[1.202, 8.928, 8.763], [1.446, 10.102, 0.629], [9.553, 4.066, 2.991], [9.632, 8.745, 4.704], [9.495, 3.705, 9.56], [7.184, 10.033, 1.26], [6.189, 2.097, 6.124], [7.904, 1.922, 10.153], [2.607, 9.5, 6.633], [3.81, 8.956, 9.471], [6.031, 0.04, 3.509], [4.5, 4.418, 0.661], [0.009, 9.949, 6.805]], "Si": [[8.485, 9.098, 1.116], [7.165, 10.23, 7.789], [10.177, 7.249, 5.13], [3.966, 1.024, 1.128], [6.618, 6.579, 0.3], [9.55, 1.228, 2.386], [7.794, 2.432, 6.48], [1.594, 6.279, 0.517], [1.985, 3.0, 6.531], [4.674, 1.415, 6.17], [10.39, 9.723, 3.648], [9.333, 7.164, 10.2], [5.131, 6.086, 7.06], [4.125, 8.95, 6.464], [2.971, 3.662, 0.884], [1.189, 8.889, 7.127], [6.737, 0.797, 2.269], [8.279, 4.664, 8.886], [9.522, 2.073, 10.125], [5.484, 4.867, 4.116], [6.349, 1.573, 10.087], [2.806, 4.875, 8.636], [10.042, 0.851, 7.503], [4.507, 7.045, 4.246], [3.786, 2.336, 8.878], [0.432, 9.848, 9.862], [1.624, 7.367, 3.201], [8.081, 7.205, 7.339], [3.322, 2.519, 3.71], [5.393, 4.377, 9.705], [2.226, 9.28, 1.785], [4.635, 10.231, 8.96], [8.3, 3.342, 3.742], [7.753, 5.142, 6.001], [0.147, 2.138, 5.026], [3.975, 7.346, 9.245], [4.465, 10.147, 3.752]]}}, "structure_relaxed_by_dft": {"cubic_cell_side_angstrom": 10.43, "positions_angstrom": {"Mg": [[2.417, 6.11, 5.624], [0.194, 5.813, 7.632], [10.073, 4.209, 1.096], [3.808, 6.01, 1.765], [0.974, 4.55, 3.383]], "N": [[9.354, 9.883, 2.314], [7.839, 8.723, 7.547], [2.947, 2.194, 1.847], [2.109, 7.52, 1.445], [1.446, 9.03, 3.314], [6.931, 4.97, 10.215], [4.507, 5.169, 8.333], [1.901, 4.636, 7.095], [4.577, 8.689, 4.7], [3.699, 0.892, 9.71], [10.305, 0.867, 9.17], [10.154, 2.121, 1.163], [8.819, 6.296, 8.715], [5.429, 2.828, 9.131], [3.06, 6.636, 3.707], [1.863, 4.795, 1.445], [3.518, 2.322, 7.057], [8.956, 2.752, 5.221], [8.987, 6.253, 6.056], [9.49, 8.817, 10.246], [6.725, 6.206, 6.923], [4.985, 6.821, 0.119], [0.879, 7.335, 6.481], [3.904, 1.067, 4.55], [0.621, 2.041, 6.681], [7.828, 7.409, 0.96], [2.627, 3.408, 9.505], [7.875, 3.937, 7.368], [4.798, 10.29, 7.048], [0.492, 6.384, 3.935], [2.421, 6.314, 9.421], [7.91, 1.915, 2.783], [10.286, 6.099, 0.421], [0.023, 0.942, 3.868], [6.279, 0.151, 9.112], [4.81, 5.796, 5.283], [4.452, 3.646, 3.607], [4.17, 7.471, 7.339], [8.353, 1.058, 7.314], [7.13, 4.408, 4.518], [3.727, 9.991, 2.067], [5.654, 6.225, 2.794], [1.768, 3.04, 4.65], [5.576, 1.519, 1.136]], "O": [[1.251, 8.941, 8.728], [1.418, 10.083, 0.648], [9.512, 4.065, 2.992], [9.595, 8.623, 4.686], [9.484, 3.699, 9.523], [7.201, 10.096, 1.161], [6.19, 2.038, 6.091], [7.863, 1.961, 10.089], [2.502, 9.414, 6.388], [3.939, 8.85, 9.411], [6.049, 0.015, 3.428], [4.388, 4.331, 0.673], [0.014, 9.935, 6.764]], "Si": [[8.419, 9.053, 1.166], [7.394, 10.2, 7.904], [10.151, 7.165, 5.198], [3.937, 0.991, 1.062], [6.394, 6.477, 0.943], [9.5, 1.207, 2.401], [7.766, 2.43, 6.503], [1.489, 6.249, 0.48], [2.031, 3.026, 6.457], [4.66, 1.374, 6.122], [10.343, 9.659, 3.676], [9.147, 7.118, 10.242], [5.084, 6.092, 6.94], [4.043, 8.907, 6.353], [2.87, 3.593, 0.821], [1.168, 8.852, 7.099], [6.711, 0.843, 2.214], [8.165, 4.641, 8.975], [9.485, 2.072, 10.094], [5.523, 4.795, 3.997], [6.3, 1.63, 10.007], [2.778, 4.867, 8.553], [10.084, 0.893, 7.489], [4.629, 7.066, 4.073], [3.779, 2.342, 8.792], [0.411, 9.787, 9.836], [1.656, 7.326, 3.174], [8.051, 7.14, 7.361], [3.307, 2.489, 3.624], [5.371, 4.441, 9.729], [2.201, 9.23, 1.767], [4.637, 10.163, 8.822], [8.279, 3.324, 3.751], [7.7, 5.099, 6.022], [0.164, 2.139, 5.026], [3.995, 7.218, 9.209], [4.478, 10.107, 3.671]]}}, "run_times": ["melt and quench on the learned potential PET-MAD-S 1.6 (with VASP's single points, to correct its pressure), 6 runs (99 atoms): 6,623 to 7,190 s each on 4 vCPUs (AMD EPYC).", "r²SCAN+rVV10 relaxation in VASP, 6 runs (99 atoms): 266 to 1,643 s each on 16 vCPUs (AMD EPYC, Intel Xeon).", "r²SCAN response to a field in VASP, 4 runs (99 atoms): 494 to 796 s each on 16 vCPUs (AMD EPYC, Intel Xeon).", "r²SCAN+rVV10 force constants in VASP, 4 runs (99 atoms): 451 to 602 s each on 16 vCPUs (AMD EPYC, Intel Xeon).", "r²SCAN+rVV10 elastic constants in VASP, 6 runs (99 atoms): 634 to 1,501 s each on 16 vCPUs (AMD EPYC).", "HSE06 levels in VASP, 4 runs (99 atoms): 70 to 206 s each on 16 vCPUs (AMD EPYC, Intel Xeon).", "r²SCAN optical spectrum in VASP, 4 runs (99 atoms): 456 to 624 s each on 16 vCPUs (AMD EPYC)."]}